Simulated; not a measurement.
{"formula": "CaPd3Sn2", "space_group": "P6/mmm", "property": "band gap", "method": {"name": "HSE06, without phonons or spin–orbit coupling", "program": "dft", "known_error": "In our tests HSE06 closed several narrow gaps, of up to 0.3 eV, and an optical one of 0.75 eV. A zero can also be false where the real crystal has a lower symmetry."}, "caution": "The crystal's structure or ground state is in some doubt; see the notes after the results.", "values": {"band_gap_eV": 0.0, "band_gap_with_spin_orbit_eV": null}, "structure": {"cell": {"a": 5.848, "c": 4.198}, "sites": [["Ca", "1a", 0, 0, 0], ["Pd", "3g", 0.5, 0, 0.5], ["Sn", "2c", "1/3", "2/3", 0]], "relaxed_in": "r²SCAN", "starting_structure": "a calculated one from the Alexandria database"}, "ground_state": {"method": "r²SCAN", "program": "dft", "energy_above_hull_meV_per_atom": 56, "band_gap_eV": 0.0, "band_gap_with_spin_orbit_eV": 0.0, "magnetic_order": "none"}, "notes_on_the_results": {"notes": ["HSE06 with spin–orbit coupling wasn't run, since so plain a metal would have no gap with it either.", "The remaining notes are on the crystal's structure and ground state.", "The crystal lies 56 meV per atom above another structure of this formula, one built by analogy with a form of CePd₃Sn₂, in space group Pnma."]}, "run_times": {"this_property": ["HSE06 single point with band energies (6 atoms, 175 k-points, bands at 8 k-points): 29 s on 16 vCPUs (Intel Xeon)."]}}